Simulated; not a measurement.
{"subject": "β-Ga₂O₃ with Hf on 8.33% of the Ga sites (3.2×10²¹ cm⁻³)", "series": ["Dopants on 8.33% of the Ga sites of β-Ga₂O₃ (3.2×10²¹ cm⁻³)", "Hf on Ga in β-Ga₂O₃"], "host": {"name": "β-Ga₂O₃", "space_group": "C2/m", "conventional_vectors_ang": {"a": [12.256, 0.0, 0.005], "b": [0.0, 3.04, 0.0], "c": [-1.389, 0.0, 5.641]}, "about": "Its lattice was relaxed beforehand in our DFT code, with r²SCAN.", "conduction_edge_at": "Γ", "valence_edge_at": "a point 0.70 Å⁻¹ from Γ"}, "cell": {"about": "One neutral dopant in a periodic cell with the undoped lattice, so the dopants form an ordered array, all of them substitutional, with no pairs, clusters or compensating defects. It doesn't show whether so much can be dissolved, or how much of it would be active in a real sample. In particular, one neutral dopant can't form a negative DX centre by taking another's electron.", "formula": "Ga11O18Hf", "nearest_dopants_apart_ang": 5.8, "vectors_ang": [[-1.389, 0.0, 5.641], [6.128, 4.56, 0.002], [-6.128, 4.56, -0.002]]}, "structure": {"method": "r²SCAN in VASP 6.6.1 (our patched build), on a k-mesh of 4×4×4, shifted off Γ, with our own optimiser. PBEsol first relaxed 12 starts with no symmetry in a cell of 60 atoms: the dopant on each of the 2 distinct sites, and on the best one or two, with its neighbours moved out or in, with a bond broken in either of two ways, and shaken. r²SCAN then relaxed the lowest few there, each with the symmetry that it nearly had, and the best once more with no symmetry and a bond stretched. The lowest, and up to three others that might be lower at this concentration, were then relaxed in this cell. A form with less symmetry is taken only if it's lower by about 0.03 eV. In r²SCAN, a dopant whose valence differs from the replaced atom's began with a moment, and unless one is given lost it, or was lower without it. A hybrid's own relaxation, which wasn't run, might trap a carrier that this leaves free.", "site": "Ga 4i, beside 6 O", "point_group": "m", "keeps_the_site's_symmetry": true, "dopant's_move_ang": 0.12, "bonds_ang": ["O 1.995", "O 1.995", "O 2.015", "O 2.092", "O 2.142", "O 2.142"], "the_replaced_atom's_bonds_ang": ["O 1.938", "O 1.945", "O 1.945", "O 2.012", "O 2.073", "O 2.073"], "atoms_near_the_dopant_ang": ["Hf 0.000 0.000 0.000", "O -0.396 1.604 1.118", "O -0.396 -1.604 1.118", "O 2.004 0.000 0.216", "O -1.927 0.000 -0.816", "O 0.181 1.525 -1.493", "O 0.181 -1.525 -1.493"]}, "lattice_strain": {"method": "r²SCAN in VASP 6.6.1 (our patched build): the doped cell's stress, less the undoped cell's and corrected for the plane waves' cutoff and the forces left on its atoms, over the host's stiffness. This is the strain that would free the cell, to first order, averaged over the dopant's orientations. It includes the free carriers' own effect. The bands below are at the undoped lattice, and the gap's further change is the undoped host's under this strain, in r²SCAN.", "known_error": "Against measured lattices, for 17 dopants in Si, Ge, diamond, GaAs, GaSb and two oxides, the median error in the strain over the dopants' density was 0.25 Å³, or 9%, with every sign right, which passed our check. In those oxides, Nb's in SrTiO₃ was 1% too large, and Sn's in In₂O₃ 37% too small. It has no layered host.", "mean_linear_strain_percent": 1.428, "by_axis_percent": {"along a": 1.756, "along b": 1.469, "normal to a and b": 1.058}, "linear_strain_over_the_dopants'_density_ang3": 4.5, "gap's_further_change_eV": -0.341}, "bands": {"method": "Each method is a self-consistent run in VASP 6.6.1 (our patched build) on the structure above, with a Gaussian smearing of 0.08 eV and no spin–orbit coupling. Our own script unfolds its orbitals by projecting them on the host's Bloch states. A doped cell's band edge is where most of the weight of the host's edge state has gone, so the dopant's own states may lie in the gap beyond it. Where the dopant splits degenerate states, an edge or valley is the mean of those that fold onto one k-point of the cell. Changes are from the same cell with no dopant, and an edge's own shift is against the mean potential at the cores of the host's atoms beyond the dopant's neighbours. A share on an atom is that of the weight within all the atoms' spheres. Carriers count as free where over half of their orbital (or 35%, if that gives a whole number of them) lies on the host's few states nearest the edge, or nearly all on its nearest dozen, and the edge itself holds some. Two filled orbitals that share one such state evenly count as one. The plane waves reach 430 eV, with the PAW files Ga_d_GW, Hf_pv and O_GW. The undoped host's Fermi surface for that many carriers comes from fine k-meshes of its primitive cell, in the same method, at 0 K, and gives the rigid bands' values. The unfolded band's shift and slope at one pair of k-points then give the values with the dopant, and those with the same carriers in a uniform background in its place. Those points lie away from the array's Bragg planes, on HSE06's surface for the nearest of 0.5, 1, 2 or 3 carriers in the cell. An ordered array also slows an orbital just by mixing in the host's states that it folds nearby, as a random alloy wouldn't. So the slope is divided by that which the same mixture of up to 14 of the nearest would have in the rigid bands. The Fermi level and the edges keep the array's repulsion between those states, except among nearly level ones, whose mean is taken. The optical mass is ne²/ε₀ωp², with ωp unscreened, so a measured plasma edge lies lower by about √ε∞. It has no enhancement by phonons. None of these functionals has the carriers' dynamical screening, which narrows a real doped crystal's gap, and only the hybrid has part of their exchange. The absorption edge is the lowest vertical transition that the carriers don't block, whether or not it's allowed, with no excitons or band tails. The band that holds no carriers is taken to shift as its edge does. The array folds host states near the conduction edge onto each other, and the dopant's self-consistent potential mixes them. The scattering potential is the root-mean-square matrix element between those that first become nearly level, about 1.74 eV from the edge and 0.87 Å⁻¹ apart, times the cell's volume. Where a second band is nearly level at the same wavevector, the mean includes the element with it too, which may be zero by symmetry. In the Born approximation the rate of scattering between them goes as its square. It isn't a mobility, and says nothing of scattering between other states. It's left out where the dopant mixes them strongly with further levels. Levels are from the doped cell's valence edge, and their ranges are over the k-points that were run. The dopant's own are the states with over a quarter of their weight on it, within the energies that were looked at.", "known_error": "The masses missed our check against measured plasma energies: for 10 pairs of host and dopant, HSE06's median error was 32%, and the meta-GGAs' 19 to 34%. In HSE06, Mo in In₂O₃ got no mass, and counts as a miss. P in Ge was within 1%, Sn in In₂O₃ about 10% too light, C in GaAs 45% too heavy, and Nb in SrTiO₃ 65% too light. Two labs' masses for Al in ZnO themselves differ by a factor of 1.8. The rise of the absorption edge, or of the Fermi level over the valence edge, missed our check: for 10 donors in oxides and GaN, HSE06's was always above the measured one, by a median of 0.24 eV, or 82%, and the meta-GGAs' by 0.23 to 0.29 eV. It had the right order in 39 of the 41 pairs of one lab's samples that differ by over 0.05 eV. The gap's narrowing by carriers missed our check: for Si in β-Ga₂O₃ and Zn in GaAs, HSE06 gave only about 12% of that inferred from measurements, and the meta-GGAs about 5%. In our tests on F in ZnO and Al in Si, a cutoff of 620 eV with finer grids moved the meta-GGAs' change of gap, Fermi level and mass by at most 1%. For Al in 54 atoms of Si, a finer k-mesh moved HSE06's by 3%, 1% and under 1%. The array's shape matters. For 147 dopants in two shapes of cell, scaled to one concentration, r²SCAN's change of gap differed by a median of 0.012 eV (28% of it), and for one in ten by over 0.04 eV, or more than its own size. Between two shapes of cell, for 120 donors and acceptors in r²SCAN, the dopant's effect on the Fermi level differed by a median of 0.006 eV (2% of its depth), and for one in ten by over 0.04 eV (9%). Its effect on the mass differed by under 4% of the mass for nine in ten.", "HSE06, a screened hybrid": {"k_mesh": "3×3×3, through Γ", "spin": "It was run without spin.", "outcome": "Each dopant gives 1 free electron to the host's conduction band, or 3.2×10²¹ cm⁻³.", "undoped_gap_eV": 4.151, "gap_change_eV": -0.027, "conduction_edge": {"shift_eV": -0.176, "weight_kept_percent": 95, "on_the_dopant_percent": 2.2}, "valence_edge": {"shift_eV": -0.149, "weight_kept_percent": 93, "on_the_dopant_percent": 0.2}, "free_electrons": {"with_the_dopant": {"fermi_level_above_the_conduction_edge_eV": 1.893, "fermi_level_above_the_valence_edge_eV": 6.016, "absorption_edge's_rise_eV": 1.888, "optical_mass_in_electron_masses": 0.569, "unscreened_plasma_energy_eV": 2.77}, "undoped_in_a_uniform_background": {"gap_change_eV": -0.297, "fermi_level_above_the_conduction_edge_eV": 2.039, "absorption_edge's_rise_eV": 1.765, "optical_mass_in_electron_masses": 0.538, "unscreened_plasma_energy_eV": 2.85}, "undoped_with_rigid_bands": {"fermi_level_above_the_conduction_edge_eV": 1.933, "absorption_edge's_rise_eV": 1.955, "optical_mass_in_electron_masses": 0.563, "optical_mass_by_axis": {"along a": 0.589, "along b": 0.556, "normal to a and b": 0.545}, "unscreened_plasma_energy_eV": 2.79, "states_at_the_fermi_level_per_eV_cm3": 3.4e+21}}, "band_at_the_fermi_surface": {"slope_over_the_undoped_band's": 0.99, "with_only_the_seven_nearest_put_down_to_the_array": 0.98, "with_the_array's_own_slowing": 0.96, "weight_kept_percent": 92, "on_the_dopant_percent": 4.4, "mostly_in_its_shell": "d", "on_the_replaced_atom_when_undoped_percent": 4.1}, "scattering_potential_for_electrons_eV_ang3": 19.0, "dopant's_own_levels": [{"shell": "d", "lies": "in the conduction band", "mean_eV": 7.31, "range_eV": [6.91, 7.84], "filled_percent": 0, "on_the_dopant_percent": 58}], "energies_looked_at_eV": [-1.1, 7.6]}, "r²SCAN, a meta-GGA": {"k_mesh": "6×6×6, shifted off Γ", "spin": "It was run without spin.", "outcome": "Each dopant gives 1 free electron to the host's conduction band, or 3.2×10²¹ cm⁻³.", "undoped_gap_eV": 2.965, "gap_change_eV": 0.233, "conduction_edge": {"shift_eV": 0.083, "weight_kept_percent": 95, "on_the_dopant_percent": 2.2}, "valence_edge": {"shift_eV": -0.15, "weight_kept_percent": 92, "on_the_dopant_percent": 0.2}, "free_electrons": {"with_the_dopant": {"fermi_level_above_the_conduction_edge_eV": 1.759, "fermi_level_above_the_valence_edge_eV": 4.957, "absorption_edge's_rise_eV": 2.004, "optical_mass_in_electron_masses": 0.628, "unscreened_plasma_energy_eV": 2.64}, "undoped_in_a_uniform_background": {"gap_change_eV": -0.043, "fermi_level_above_the_conduction_edge_eV": 1.909, "absorption_edge's_rise_eV": 1.877, "optical_mass_in_electron_masses": 0.59, "unscreened_plasma_energy_eV": 2.72}, "undoped_with_rigid_bands": {"fermi_level_above_the_conduction_edge_eV": 1.895, "absorption_edge's_rise_eV": 1.907, "optical_mass_in_electron_masses": 0.592, "optical_mass_by_axis": {"along a": 0.623, "along b": 0.583, "normal to a and b": 0.573}, "unscreened_plasma_energy_eV": 2.72, "states_at_the_fermi_level_per_eV_cm3": 3.6e+21}, "rigid_bands'_change_with_spin_orbit_coupling": {"fermi_level's_depth_eV": 0.0, "optical_mass_percent": 0}}, "band_at_the_fermi_surface": {"slope_over_the_undoped_band's": 0.94, "with_only_the_seven_nearest_put_down_to_the_array": 0.94, "with_the_array's_own_slowing": 0.92, "weight_kept_percent": 91, "on_the_dopant_percent": 4.5, "mostly_in_its_shell": "d", "on_the_replaced_atom_when_undoped_percent": 4.0}, "scattering_potential_for_electrons_eV_ang3": 17.0, "dopant's_own_levels": [{"shell": "d", "lies": "in the conduction band", "mean_eV": 6.07, "range_eV": [5.55, 6.65], "filled_percent": 0, "on_the_dopant_percent": 57}], "energies_looked_at_eV": [-1.0, 6.7]}, "TASK, a meta-GGA made for band gaps": {"k_mesh": "6×6×6, shifted off Γ", "spin": "It was run without spin.", "outcome": "Each dopant gives 1 free electron to the host's conduction band, or 3.2×10²¹ cm⁻³.", "undoped_gap_eV": 4.06, "gap_change_eV": 0.164, "conduction_edge": {"shift_eV": 0.007, "weight_kept_percent": 95, "on_the_dopant_percent": 2.0}, "valence_edge": {"shift_eV": -0.157, "weight_kept_percent": 91, "on_the_dopant_percent": 0.2}, "free_electrons": {"with_the_dopant": {"fermi_level_above_the_conduction_edge_eV": 1.696, "fermi_level_above_the_valence_edge_eV": 5.92, "absorption_edge's_rise_eV": 1.864, "optical_mass_in_electron_masses": 0.631, "unscreened_plasma_energy_eV": 2.63}, "undoped_in_a_uniform_background": {"gap_change_eV": -0.112, "fermi_level_above_the_conduction_edge_eV": 1.837, "absorption_edge's_rise_eV": 1.73, "optical_mass_in_electron_masses": 0.592, "unscreened_plasma_energy_eV": 2.72}, "undoped_with_rigid_bands": {"fermi_level_above_the_conduction_edge_eV": 1.813, "absorption_edge's_rise_eV": 1.818, "optical_mass_in_electron_masses": 0.596, "optical_mass_by_axis": {"along a": 0.646, "along b": 0.576, "normal to a and b": 0.571}, "unscreened_plasma_energy_eV": 2.71, "states_at_the_fermi_level_per_eV_cm3": 3.6e+21}}, "band_at_the_fermi_surface": {"slope_over_the_undoped_band's": 0.94, "with_only_the_seven_nearest_put_down_to_the_array": 0.94, "with_the_array's_own_slowing": 0.91, "weight_kept_percent": 90, "on_the_dopant_percent": 4.7, "mostly_in_its_shell": "d", "on_the_replaced_atom_when_undoped_percent": 4.1}, "scattering_potential_for_electrons_eV_ang3": 22.0, "dopant's_own_levels": [{"shell": "d", "lies": "in the conduction band", "mean_eV": 6.94, "range_eV": [6.5, 7.53], "filled_percent": 0, "on_the_dopant_percent": 61}], "energies_looked_at_eV": [-1.2, 7.7]}, "LAK, a meta-GGA made for gaps and bonding": {"k_mesh": "6×6×6, shifted off Γ", "spin": "It was run without spin.", "outcome": "Each dopant gives 1 free electron to the host's conduction band, or 3.2×10²¹ cm⁻³.", "undoped_gap_eV": 3.246, "gap_change_eV": 0.245, "conduction_edge": {"shift_eV": 0.095, "weight_kept_percent": 95, "on_the_dopant_percent": 2.2}, "valence_edge": {"shift_eV": -0.15, "weight_kept_percent": 92, "on_the_dopant_percent": 0.2}, "free_electrons": {"with_the_dopant": {"fermi_level_above_the_conduction_edge_eV": 1.743, "fermi_level_above_the_valence_edge_eV": 5.234, "absorption_edge's_rise_eV": 1.997, "optical_mass_in_electron_masses": 0.624, "unscreened_plasma_energy_eV": 2.65}, "undoped_in_a_uniform_background": {"gap_change_eV": -0.023, "fermi_level_above_the_conduction_edge_eV": 1.889, "absorption_edge's_rise_eV": 1.876, "optical_mass_in_electron_masses": 0.584, "unscreened_plasma_energy_eV": 2.74}, "undoped_with_rigid_bands": {"fermi_level_above_the_conduction_edge_eV": 1.88, "absorption_edge's_rise_eV": 1.889, "optical_mass_in_electron_masses": 0.585, "optical_mass_by_axis": {"along a": 0.612, "along b": 0.577, "normal to a and b": 0.569}, "unscreened_plasma_energy_eV": 2.73, "states_at_the_fermi_level_per_eV_cm3": 3.6e+21}}, "band_at_the_fermi_surface": {"slope_over_the_undoped_band's": 0.94, "with_only_the_seven_nearest_put_down_to_the_array": 0.93, "with_the_array's_own_slowing": 0.91, "weight_kept_percent": 91, "on_the_dopant_percent": 5.0, "mostly_in_its_shell": "d", "on_the_replaced_atom_when_undoped_percent": 4.0}, "scattering_potential_for_electrons_eV_ang3": 17.0, "dopant's_own_levels": [{"shell": "d", "lies": "in the conduction band", "mean_eV": 6.31, "range_eV": [5.82, 6.87], "filled_percent": 0, "on_the_dopant_percent": 60}], "energies_looked_at_eV": [-1.0, 7.0]}, "agreement": "The methods agree on the number of free carriers. At the undoped lattice the gap narrows in HSE06, and widens in r²SCAN, TASK and LAK. Against the rigid bands', the optical mass changes by no more than 8% in HSE06, r²SCAN, TASK and LAK."}, "run_times": ["PBEsol relaxation of a doped cell in VASP, 12 runs (60 atoms): 355 to 1,018 s each on 8 vCPUs (AMD EPYC, Intel Xeon).", "r²SCAN relaxation of a doped cell in VASP, 8 runs (30 to 60 atoms): 481 to 6,868 s each on 32 vCPUs (AMD EPYC, Intel Xeon).", "r²SCAN bands of the doped cell in VASP (30 atoms): 855 s on 16 vCPUs (AMD EPYC).", "r²SCAN stress of the doped cell in VASP (30 atoms): 1,243 s on 16 vCPUs (AMD EPYC).", "r²SCAN stress of the undoped cell in VASP (30 atoms): 1,010 s on 16 vCPUs (AMD EPYC).", "r²SCAN bands of the undoped cell in VASP (30 atoms): 907 s on 16 vCPUs (AMD EPYC).", "r²SCAN bands of the undoped cell with carriers in a uniform background in VASP (30 atoms): 918 s on 16 vCPUs (AMD EPYC).", "TASK bands of the doped cell in VASP (30 atoms): 1,286 s on 16 vCPUs (AMD EPYC).", "TASK bands of the undoped cell in VASP (30 atoms): 1,101 s on 16 vCPUs (AMD EPYC).", "TASK bands of the undoped cell with carriers in a uniform background in VASP (30 atoms): 1,721 s on 16 vCPUs (AMD EPYC).", "LAK bands of the doped cell in VASP (30 atoms): 926 s on 16 vCPUs (AMD EPYC).", "LAK bands of the undoped cell in VASP (30 atoms): 1,104 s on 16 vCPUs (AMD EPYC).", "LAK bands of the undoped cell with carriers in a uniform background in VASP (30 atoms): 775 s on 16 vCPUs (AMD EPYC).", "HSE06 bands of the doped cell in VASP (30 atoms): 3,553 s on 32 vCPUs (AMD EPYC).", "HSE06 bands of the undoped cell in VASP (30 atoms): 2,550 s on 32 vCPUs (AMD EPYC).", "HSE06 bands of the undoped cell with carriers in a uniform background in VASP (30 atoms): 2,857 s on 32 vCPUs (AMD EPYC)."]}